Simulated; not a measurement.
{"formula": "Sr3Al2Ge4", "space_group": "C2/m", "property": "surface energy and work function", "of": {"face": "(1 0 0)", "termination": "half a plane of Sr, with SrGe at 1.27 Å beneath it as cut"}, "method": {"name": "r²SCAN on a slab", "program": "dft", "known_error": "In our r²SCAN tests, work functions were 0.2 eV too low on average and up to 0.7 (37 faces of 16 crystals), and five elements' mean surface energies within 21% of measurement; compounds' are untested."}, "notes": ["The surface stress is rough: in our test on one face of a metal, it went from 0.8 to 1.9 N/m with the mesh and the thickness.", "The cut leaves half of one plane on each side, and a face that ends in a whole plane can have very different values.", "The cut breaks 18.9 Sr–Ge (3.26 to 3.31 Å) and 2.7 Sr–Sr (3.45 Å) bonds per nm², for the two new faces together.", "The slab is bare and stoichiometric. A learned potential (PET-OMat) chose its cut and starting positions, from which r²SCAN relaxed it. A reconstruction may have been missed, and no other thickness was tried."], "caution": "The crystal's structure or ground state is in some doubt; see the notes after the results.", "structure": {"cell": {"a": 12.732, "b": 4.176, "c": 8.881, "beta": 110.5}, "sites": [["Sr", "2a", 0, 0, 0], ["Sr", "4i", 0.3951, 0, 0.3137], ["Al", "4i", 0.2946, 0, 0.6492], ["Ge", "4i", 0.1077, 0, 0.3912], ["Ge", "4i", 0.2882, 0, 0.9444]], "relaxed_in": "r²SCAN", "starting_structure": "a calculated one from the Materials Project", "slab": {"atoms": 54, "thickness_A": 17.9, "surface_cell": {"a": 8.35, "b": 8.88, "gamma": 90.0}}}, "values": {"surface_energy_J_per_m2": 0.71, "work_function_eV": 2.39, "tensile_surface_stress_averaged_over_directions_N_per_m": 0.4, "outer_atoms_move_out_from_slab_middle_A": {"Sr": -0.41}}, "ground_state": {"method": "r²SCAN", "program": "dft", "energy_above_hull_meV_per_atom": 0, "magnetic_order": "none"}, "notes_on_the_results": {"notes": ["The slab has a gap of 0.16 eV, at whose middle the Fermi level is taken.", "Another cut of this face gives 0.8 J/m², as the mean of its two sides.", "The remaining notes are on the crystal's structure and ground state.", "The ground state's bands, in r²SCAN, touch or overlap only slightly, and that functional can close a real gap."]}, "run_times": {"this_property": ["The learned potential PET-OMat, first guess at the structure, which DFT may not use (9 atoms): 11 s on 4 vCPUs (AMD EPYC).", "The learned potential PET-OMat, screening and relaxations of candidate slabs, 3 runs (at most 128 atoms): from 32 s (1 face) to 3.3 min (15 faces) on 16 vCPUs (Intel Xeon), summing to 5.0 min.", "r²SCAN relaxation in a fixed cell, 6 runs (cell with vacuum): from 20 s (18 atoms, 81 k-points, 6 steps) to 2.9 min (54 atoms, 20 k-points, 7 steps) on 16 vCPUs (AMD EPYC), summing to 8.7 min.", "r²SCAN single point, 11 runs: from 19 s (9 atoms, 858 k-points) to 3.0 min (54 atoms, 42 k-points, cell with vacuum) on 16 vCPUs (AMD EPYC), summing to 13 min.", "r²SCAN single point with band energies, 2 runs (54 atoms, cell with vacuum): 2.3 min (49 k-points, bands at 20 k-points) and 4.8 min (42 k-points, bands at 17 k-points) on 16 vCPUs (AMD EPYC).", "Together these used 8.9 vCPU-hours.", "These runs were for 6 cuts of its faces together."]}}